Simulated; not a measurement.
{"formula": "C6H6F4N4O8", "space_group": "P2_1/c", "property": "electric field gradients and quadrupole couplings", "method": {"name": "r²SCAN+rVV10", "program": "dft", "known_error": "In our tests on 74 crystals, 83 quadrupole couplings of various elements lay typically 10% from the measured ones, and within 25% four times in five, though small ones can be far off."}, "notes": ["The gradients are for atoms at rest. Vzz is the tensor's principal value of largest size. A coupling is the size of eQVzz/h, for the isotope's tabulated quadrupole moment Q (Stone, IAEA, INDC(NDS)-0833, 2021). A site's number counts its element's sites in the structure's order.", "Our tests had no ²H, and no ¹⁴N in a molecule. Where water or a CH₃, NH₃ or NH₄ group turns, a measured coupling is an average, and can be far smaller.", "The remaining notes are on the crystal's structure and ground state.", "In a crystal of molecules, the gap in r²SCAN+rVV10 was typically 35 to 45% narrower than by G₀W₀ in our tests."], "caution": "Some of these results are doubtful; see the notes after them.", "values": {"sites": {"C1": {"Vzz_1e21_V_per_m2": 4.89, "asymmetry": 0.39}, "C2": {"Vzz_1e21_V_per_m2": -4.81, "asymmetry": 0.73}, "C3": {"Vzz_1e21_V_per_m2": -2.05, "asymmetry": 0.95}, "H1": {"Vzz_1e21_V_per_m2": 2.56, "asymmetry": 0.07, "isotope": "2H", "quadrupole_coupling_size_MHz": 0.177, "highest_NQR_line_MHz": 0.136}, "H2": {"Vzz_1e21_V_per_m2": 2.61, "asymmetry": 0.09, "isotope": "2H", "quadrupole_coupling_size_MHz": 0.18, "highest_NQR_line_MHz": 0.139}, "H3": {"Vzz_1e21_V_per_m2": 2.97, "asymmetry": 0.23, "isotope": "2H", "quadrupole_coupling_size_MHz": 0.205, "highest_NQR_line_MHz": 0.166}, "O1": {"Vzz_1e21_V_per_m2": -13.9, "asymmetry": 0.37, "isotope": "17O", "quadrupole_coupling_size_MHz": 8.61, "highest_NQR_line_MHz": 2.52}, "O2": {"Vzz_1e21_V_per_m2": 16.9, "asymmetry": 0.56, "isotope": "17O", "quadrupole_coupling_size_MHz": 10.5, "highest_NQR_line_MHz": 2.98}, "O3": {"Vzz_1e21_V_per_m2": -21.7, "asymmetry": 0.82, "isotope": "17O", "quadrupole_coupling_size_MHz": 13.4, "highest_NQR_line_MHz": 3.66}, "O4": {"Vzz_1e21_V_per_m2": -21.3, "asymmetry": 0.87, "isotope": "17O", "quadrupole_coupling_size_MHz": 13.2, "highest_NQR_line_MHz": 3.56}, "N1": {"Vzz_1e21_V_per_m2": -10.5, "asymmetry": 0.76, "Vzz_axis": "at 87° to the line to its nearest atom, an H", "isotope": "14N", "quadrupole_coupling_size_MHz": 5.19, "highest_NQR_line_MHz": 4.88}, "N2": {"Vzz_1e21_V_per_m2": 1.61, "asymmetry": 0.24, "Vzz_axis": "at 62° to its shortest bond (to O)", "isotope": "14N", "quadrupole_coupling_size_MHz": 0.795, "highest_NQR_line_MHz": 0.644}, "F1": {"Vzz_1e21_V_per_m2": 28.1, "asymmetry": 0.09}, "F2": {"Vzz_1e21_V_per_m2": 27.9, "asymmetry": 0.07}}}, "structure": {"cell": {"a": 4.875, "b": 13.029, "c": 8.93, "beta": 105.24}, "sites": [["C", "4e", 0.0045, 0.0332, 0.2132], ["C", "4e", 0.1125, 0.0212, 0.0707], ["C", "4e", 0.1739, 0.1125, 0.4539], ["H", "4e", 0.0603, 0.0412, 0.7518], ["H", "4e", 0.172, 0.5874, 0.309], ["H", "4e", 0.3953, 0.6574, 0.9857], ["O", "4e", 0.0588, 0.6107, 0.0233], ["O", "4e", 0.2418, 0.0723, 0.3306], ["O", "4e", 0.2296, 0.2021, 0.7397], ["O", "4e", 0.3439, 0.7503, 0.7602], ["N", "4e", 0.4198, 0.1544, 0.5481], ["N", "4e", 0.4323, 0.2058, 0.685], ["F", "4e", 0.2043, 0.1128, 0.029], ["F", "4e", 0.3399, 0.544, 0.6007]], "relaxed_in": "r²SCAN+rVV10", "starting_structure": "a measured one from the Crystallography Open Database"}, "ground_state": {"method": "r²SCAN+rVV10", "program": "dft", "energy_above_hull_meV_per_atom": 453, "magnetic_order": "none"}, "notes_on_the_results": {"notes": ["By Löwdin's projections, N1's p orbital along the axis of Vzz holds 1.62 electrons, and the two across it 1.18 each on average; N2's p orbital along the axis of Vzz holds 1.03 electrons, and the two across it 1.08 each on average. These counts move charge from anions to cations, so they compare only between sites with like neighbours, and to about 0.03 electron. In our tests such counts followed large changes of a gradient, but not always those of about 10%.", "Where the asymmetry is near 1, Vzz's sign and axis say little.", "The remaining notes are on the crystal's structure and ground state.", "Its volume ends 7% smaller than in the measured structure from which it began. The calculation leaves out thermal and zero-point expansion."]}, "run_times": {"this_property": ["r²SCAN+rVV10 single point with electric field gradients (56 atoms, 84 k-points): 16 s on 16 vCPUs (AMD EPYC).", "r²SCAN+rVV10 single point (56 atoms, 84 k-points): 39 s on 16 vCPUs (Intel Xeon).", "Together these used 15 vCPU-minutes."]}}